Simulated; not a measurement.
{"step": "AlH3(N(CH3)3)* → AlH3* + N(CH3)3*", "covered_by": "Al*, 16 in the cell, or 14.3 a nm²", "face": "Mo(110)", "about": "Part of a network of reactions for the thermal atomic layer deposition of Mo on itself. The slab was cut from the crystal at rev-vdW-DF2's lattice (a = 3.149 Å), and is 6.7 Å thick, with its lowest 50% of atoms held. In rev-vdW-DF2's tests of this slab with Cl, CO and an adatom, a finer k-mesh than the energies' moved an energy of adsorption by up to 0.03 eV (1.5%), a wider cell (where the site was the same) by 0.02 eV (0.8%), and more held layers by 0.02 eV (0.9%), where the percentages are of those energies' mean size. ", "method": "Plane-wave PAW DFT in our DFT code. rev-vdW-DF2 made the structures and vibrations, from starts that learned potentials proposed, and r²SCAN+rVV10, optB88-vdW and RPBE are single points on those structures. optB88-vdW is close kin to rev-vdW-DF2, so their agreement shows little. RPBE has no dispersion, so it binds large fragments too weakly, to the slab and to each other. A star marks what is adsorbed. Energies are electronic, with no zero-point energy unless they say so. PET-MAD ran with D3 dispersion. The slab is Mo64, with its lowest 32 atoms held, in a cell of 1.12 nm² by 27.5 Å, with a dipole correction. Its k-mesh is 2×2 shifted for structures and 3×3 for energies, which are extrapolated from a Gaussian smearing of 0.2 eV. Each energy had a search for lower electronic states. rev-vdW-DF2's also tested for a magnet, and the other methods have spin only where it found one. In a bond or a structure the slab's atoms are marked (s) and the layer's (l), and z is from the slab's highest atom under the layer alone. Atoms count as bonded within 1.22 times the sum of their covalent radii plus 0.1 Å, and hollows of different stacking aren't told apart. Wavenumbers are with the slab held still, so by the reduced mass the stretch of a bond to one of its atoms is too low, by up to about half where that atom is much the lighter. The layer is held still too, so the stretch of a heavy atom's bond to one of its light atoms can be several times too low. The layer serves as the surface. Its atoms stay near their places in the lowest arrangement found in which all touch the slab, and none of the slab's moves by over about 1.8 Å. Each energy is taken against that layer alone. Whatever the equation names is added to the whole layer. Whether such a layer would form, or last at a process's temperature, isn't tested here. Each reactant and product is at its lowest found, in a cell of its own with the whole layer.", "the_layer_alone_in_rev-vdW-DF2": {"copies_by_their_bonds": {"Al to 3 Mo": 16}, "contacts_of_bonding_length_between_copies": {"Al–Al": 48}}, "search": "The learned potential PET-MAD began 18 scans and 40 guesses with the bonds half made, and refined the lowest. DFT tried 2 of its lowest paths, and a lower one may exist. Moves between sites are taken to be faster than the step.", "known_errors": ["Against 15 barriers of small molecules on Ru, Rh, Ir and NiAl, derived from measurements (three are those of functionals that match molecular beams, one of them RPBE), the mean absolute error was 0.41 eV (46% of the mean size) in rev-vdW-DF2, 0.50 (55%) in r²SCAN+rVV10, 0.35 (39%) in optB88-vdW and 0.16 (18%) in RPBE. On average rev-vdW-DF2 put the 7 from the gas 0.56 eV (77%) too low, the 5 splittings on the surface 0.29 eV (31%) too low and the 3 recombinations 0.28 eV (22%) too high. In rev-vdW-DF2, 29 differences between them of over 0.2 eV (0.87 on average) were 58% off, and 86% had the right sign. So rev-vdW-DF2 missed our pass mark (0.2 eV and 25%, with differences under 50% off and 85% right in sign). RPBE met it. Trends between faces are barely tested. No measured case had a halogen, a precursor or a large ligand, or was on Mo or a silicide.", "In all 26 whole reactions that were checked against tabulated enthalpies (of metal halides, carbonyls and RuO₄), all four methods put the way from the gaseous precursor to the film too far uphill, by a mean 1.6 to 1.9 eV a molecule (47% to 57% of the mean size). Their spread doesn't show this error, and how it's shared among the steps is unknown.", "That check is of clean faces. Among spectators only two values were checked, water's binding among O on Ru and CO's barrier to burning among O on Rh (with 0.44 of a layer, against the measured 0.5), and the mean absolute error was 0.18 eV (20% of the mean size) in rev-vdW-DF2, 0.33 (37%) in r²SCAN+rVV10, 0.18 (21%) in optB88-vdW and 0.27 (30%) in RPBE. These are too few for a pass.", "A lower arrangement may exist. A fragment that is no step's reactant has seldom had such a start.", "Of 161 random states and tops on covered faces, a search twice as long from another seed found one lower by over 0.1 eV for 29 (18%), by 1.12 eV at most, and only a higher one for 25. It found one for 1 of the 2 that had none.", "In 14 random cases with no spin in the narrower cells, VASP's r²SCAN+rVV10 gave the saddles' heights over their two ends within 0.008 eV of this program's on average (1.0% of their mean size), and 0.04 eV at worst."], "outcome": "The top is a saddle that was converged on DFT's forces, with a negative curvature along its mode. DFT relaxations from its two sides gave the structures before and after it. Those could stop at 0.05 eV/Å, so either may be a shelf and no true minimum.", "top_above_the_reactants_eV": {"covered": {"rev-vdW-DF2": 0.67, "r²SCAN+rVV10": 0.92, "optB88-vdW": 0.62, "RPBE": 0.47, "range": "0.45 eV, 67% of their mean size (0.30 eV without RPBE)"}, "clean": {"rev-vdW-DF2": 1.39, "r²SCAN+rVV10": 1.5, "optB88-vdW": 1.38, "RPBE": 1.48}}, "top_above_the_free_molecule_eV": {"covered": {"rev-vdW-DF2": -1.03, "r²SCAN+rVV10": -1.22, "optB88-vdW": -1.02, "RPBE": -0.36, "range": "0.86 eV, 95% of their mean size (0.20 eV without RPBE)", "signs": "agree"}, "clean": {"rev-vdW-DF2": -2.15, "r²SCAN+rVV10": -2.45, "optB88-vdW": -2.04, "RPBE": -1.11}}, "rise_of_the_top_from_the_clean_face_eV": {"rev-vdW-DF2": 1.12, "r²SCAN+rVV10": 1.23, "optB88-vdW": 1.02, "RPBE": 0.75, "range": "0.48 eV, 47% of their mean size (0.21 eV without RPBE)", "signs": "agree"}, "rates": {"about": "By transition-state theory, at kT/h over the highest in free energy of the top and the two sides, with no tunnelling, diffusion or count of equivalent paths. Where two fragments meet, a constant is per site, and is to be multiplied by both coverages. The adsorbate's atoms vibrate harmonically on a rigid slab, with imaginary modes and those under 50 cm⁻¹ raised to that, which understates the entropy of what is loosely bound. They leave out the layer's own vibrations and the entropy of its arrangements. The products apart have no energy here, so no rise to them is counted.", "°C": [200, 300, 400], "forward": {"rev-vdW-DF2_zero_point_change_to_the_top_eV": -0.08, "rev-vdW-DF2_prefactor_over_the_top_at_300_°C_per_s": "3.6e+13", "log10_rate_constant_per_s": {"rev-vdW-DF2": [7.1, 8.3, 9.2], "r²SCAN+rVV10": [4.5, 6.1, 7.3], "optB88-vdW": [7.7, 8.8, 9.6], "RPBE": [9.3, 10.1, 10.7], "range": [4.8, 4.0, 3.4], "range_without_RPBE": [3.2, 2.7, 2.3]}}, "from_the_gas": {"about": "Of an ideal gas that is trapped at every collision, and then either leaves or takes this step, on 15 sites a nm².", "collisions_per_site_and_s_at_10_Pa": [8600.0, 7800.0, 7200.0], "log10_chance_per_collision": {"rev-vdW-DF2": [0.0, 0.0, 0.0], "r²SCAN+rVV10": [0.0, 0.0, 0.0], "optB88-vdW": [0.0, 0.0, 0.0], "RPBE": [-0.5, -0.9, -1.2], "range": [0.5, 0.9, 1.2], "range_without_RPBE": [0.0, 0.0, 0.0]}}}, "in_rev-vdW-DF2": {"apart": {"AlH3(N(CH3)3)*": "Al to 4 Al; H to 1 Al (×3)"}, "along_the_path": {"before": {"eV_against_the_top_on_the_structures_mesh": -0.45, "parting_Al1–N6_Å": 2.14, "bonded": "Al to 3 Al; H to 1 Al (×2)"}, "top": {"eV_against_the_top_on_the_structures_mesh": 0.0, "parting_Al1–N6_Å": 3.51, "bonded": "Al to 3 Al; H to 1 Al (×2)"}, "after": {"eV_against_the_top_on_the_structures_mesh": -0.23, "parting_Al1–N6_Å": 4.17, "bonded": "Al to 4 Al; N to 1 Al; H to 1 Al (×2)"}}, "at_the_top": {"bonds_to_the_slab_Å": {"Al1–Al(l)": [2.55, 2.81, 2.9], "H15–Al(l)": [1.7], "H16–Al(l)": [1.73]}, "own_bonds_Å": {"C2–N6": 1.46, "N6–C7": 1.46, "N6–C11": 1.46, "Al1–H15": 1.78, "Al1–H16": 1.78, "Al1–H17": 1.59}, "bader_charge_e": "not given, as its basins were doubtful", "work_function_eV": {"the_layer_alone": 4.59, "with_it": 4.24}, "wavenumbers_cm-1": "40i 31 39 57 90 97 134 174 260 264 280 300 387 412 416 421 433 519 629 818 1021 1022 1033 1066 1080 1085 1109 1167 1249 1254 1333 1386 1389 1422 1425 1429 1432 1448 1453 1457 1495 1858 2822 2823 2835 2958 2968 2968 3002 3019 3022", "structure_Å": "Al1 0.00 0.00 4.27; C2 -2.05 -2.16 6.62; H3 -1.02 -1.80 6.75; H4 -2.03 -3.07 5.99; H5 -2.46 -2.43 7.62; N6 -2.86 -1.14 5.96; C7 -4.23 -1.61 5.80; H8 -4.71 -1.82 6.78; H9 -4.24 -2.54 5.20; H10 -4.83 -0.85 5.27; C11 -2.85 0.11 6.72; H12 -3.41 0.88 6.16; H13 -3.33 -0.01 7.72; H14 -1.82 0.46 6.86; H15 1.18 1.24 3.79; H16 -1.24 1.20 3.85; H17 0.24 0.00 5.84; Al(l) -0.29 -1.48 2.21; Al(l) -1.37 1.19 2.13; Al(l) 1.49 1.25 2.12"}}, "doubts": ["Some of these results are doubtful; see the notes after them."], "notes_on_the_results": {"doubts": ["In rev-vdW-DF2 1 of 3 starts of AlH3(N(CH3)3)* on the clean face didn't stay as they were. The lowest of those became AlH2(N(CH3)3)* + H*, 0.11 eV above the given state, which may be short-lived.", "On PET-MAD 71 of 112 starts of AlH3(N(CH3)3)* on the clean face broke up, so it may split as it lands. Its state is only the lowest that stayed whole."]}, "run_times": ["a search for a fragment's layers with the learned potential PET-MAD (82 atoms): 610 s on 16 vCPUs (AMD EPYC).", "anneals by molecular dynamics, and relaxations with a learned potential, and not DFT (80 atoms): 119 s on one shared H100.", "relaxations with a learned potential, and not DFT (80 atoms): 1 s on one shared H100.", "rev-vdW-DF2 relaxation of a slab in our DFT code, 3 runs (80 atoms): 33 to 67 s each on 16 vCPUs (AMD EPYC).", "rev-vdW-DF2 single point on a slab in our DFT code, with a search for lower electronic states, 4 runs (80 to 97 atoms): 63 to 563 s each on 16 vCPUs (AMD EPYC, Intel Xeon).", "a search for a fragment's poses with the learned potential PET-MAD (97 atoms): 1,166 s on 16 vCPUs (Intel Xeon).", "a search for a step's saddles with the learned potential PET-MAD (97 atoms): 1,624 s on 16 vCPUs (Intel Xeon).", "rev-vdW-DF2 search for a saddle and its ends in our DFT code, with the learned potential PET-MAD choosing the steps (97 atoms): 1,908 s on 16 vCPUs (Intel Xeon).", "r²SCAN+rVV10 single point on a slab in our DFT code, with a search for lower electronic states, 2 runs (80 to 97 atoms): 225 to 371 s each on 16 vCPUs (AMD EPYC, Intel Xeon).", "optB88-vdW single point on a slab in our DFT code, with a search for lower electronic states, 2 runs (80 to 97 atoms): 83 to 86 s each on 16 vCPUs (AMD EPYC).", "RPBE single point on a slab in our DFT code, with a search for lower electronic states, 2 runs (80 to 97 atoms): 42 to 119 s each on 16 vCPUs (AMD EPYC, Intel Xeon).", "rev-vdW-DF2 force constants of an adsorbate by finite differences in our DFT code, 3 runs (97 atoms): 656 to 1,601 s each on 16 vCPUs (Intel Xeon)."]}